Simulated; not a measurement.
{"title": "Ligand swap with a co-reactant, on α-cristobalite SiO₂(101) with 4.9 single silanols per nm²: first WCl₅ binds at O–H and loses Cl as HCl; and in this step AlHMe₂ monomer swaps H for the grafted group's Cl", "sort": "ligand swap with a co-reactant", "process": "Steps of this sort occur in a co-reactant's half-cycle of atomic layer deposition. These molecules and this surface are one of many combinations that were calculated for comparison, and need not be a working process.", "equation": "O–WCl₄* + AlHMe₂ → O–WHCl₃* + AlMe₂Cl", "notation": "A star marks what is bound to the surface. The atoms before a grafted atom count the surface's hydrogens that its ligands have taken, and it may be bonded to more. Me is methyl. AlHMe₂ arrives as a monomer. Such compounds can form dimers or chains, and the energies leave out what it takes to part those.", "surface": "α-cristobalite SiO₂(101) with 4.9 single silanols per nm², carrying the product of O–H* + WCl₅ → O–WCl₄* + HCl. Its W atom is bonded to one O and one OH of the face's own", "molecules": ["WCl₅, tungsten pentachloride", "AlHMe₂, hydridodimethylaluminium (DMAH)"], "series": [{"series": "on α-cristobalite SiO₂(101) with 4.9 single silanols per nm²: first MCl₅ binds at O–H and loses Cl as HCl; and in this step AlHMe₂ monomer swaps H for the grafted group's Cl", "what_changes": "the central atom M", "here": "W"}, {"series": "on α-cristobalite SiO₂(101) with 4.9 single silanols per nm²: first WCl₅ binds at O–H and loses Cl as HCl; and in this step a molecule swaps H for the grafted group's Cl", "what_changes": "the molecule", "here": "AlHMe₂ monomer"}], "method": {"slab": "The slab was cut from the bulk crystal, with two sheets of tetrahedra. Its lowest layers are held at the bulk's places, and their cut bonds are capped with H. Its top was annealed with the learned potential PET-MAD-S 1.6, and r²SCAN+rVV10 then chose among several forms. The cell has r²SCAN+rVV10's own lattice constants. For this record DFT relaxed all but the 40 held atoms of the slab's 116 (WSi₃₂H₁₅O₆₄Cl₄), in a periodic cell of 12.86 by 12.86 Å at 99° (1.63 nm²) that is 27.5 Å high.", "dft": "Plane-wave PAW DFT in our DFT code, with a cutoff of 540 eV (around which the plane waves fade out), the Γ point alone, Gaussian smearing of 0.01 eV and a dipole correction. Each gas is one molecule in a box, at the same cutoff. Structures were converged on r²SCAN+rVV10's own forces, to 0.03 eV/Å unless a doubt says otherwise, by our optimiser, in which a learned potential only chooses the next point. Each energy is then a single point with a search for lower electronic states, magnetic ones included. The values in HSE06-D3(BJ), rev-vdW-DF2 and RPBE are such single points on r²SCAN+rVV10's structures, and not those methods' own minima or saddles. RPBE has no dispersion term, so can put a state that dispersion binds, as it does a large adsorbed molecule, far too high.", "search": "Paths were searched with the potential PET-MAD (PET-MAD-S 1.6, learned from r²SCAN without spin), with D3(BJ) added. From 4 choices of reacting atoms it relaxed 277 poses with the bonds half made, tried to climb from 44 of them to saddles, and drove the bonds from 20 other starts, and found 20 paths, repeats included. A second learned potential made 167 further searches for saddles and relaxed 200 poses of the adsorbed gas. The path that is given began as the second potential's proposal. 7 of the lowest paths were then tried in DFT. The record gives one that runs downhill from the gas if there is one, and otherwise the lowest, preferring those without side reactions. Each saddle has a negative curvature in DFT, and was followed down on both sides. A lower path, or another reaction altogether, may exist. Any barrier between the gas and the path's start wasn't searched for in DFT.", "clusters": "A value “on a cluster” is the slab's in HSE06-D3(BJ), plus the named method's less HSE06-D3(BJ)'s on C2H12AlCl4O2SiW, which is cut from each structure around the reacting atoms, with H on its 4 cut bonds. A gas is its own cluster. Those runs are our DFT code's, all-electron and scalar-relativistic, with the functionals in x2c-TZVPPall with added diffuse functions, and with no counterpoise correction. Whatever the cluster leaves out, such as most of a molecule's binding by dispersion, stays the hybrid's. As a test of the cut, the change from r²SCAN+rVV10 to HSE06-D3(BJ) in the reaction energy differs by 0.02 eV between cluster and slab, or 3% of that value.", "zero_point_terms": "They are harmonic, from the vibrations of 18 atoms at and around the reacting bonds, with all the others held. Each is for r²SCAN+rVV10's own states, and needn't suit a method whose value is between others.", "warnings": "The optimiser's points go through the program's interface for dynamics, which can warn of a trajectory's energy whenever the search jumps to an unrelated structure. A real change of electronic state at a given structure shows against its single point, and is then listed as a doubt."}, "known_errors": ["This sort of step hasn't been checked against measurements. Where 17 of our saddles' energies from the gas were set against experiments, mostly for small molecules on silicon and metals, r²SCAN+rVV10 was off by 0.38 eV on average (70% of their mean size), and too low in 16. On the same structures the error was 0.30 eV (55%) in rev-vdW-DF2, 0.28 eV (51%) in RPBE.", "In 97 random steps of this kind, searched with one potential, a second search with twice the tries found a path more than 0.1 eV lower, or one with no barrier, in 16, where barriers averaged 0.9 eV. Three slower ones hadn't ended, and neither search can find a mechanism that wasn't among its routes.", "On our structures, mostly of non-metals, VASP's single points repeated 133 of r²SCAN+rVV10's barriers to 0.008 eV on average (1% of their mean size), and 159 reaction energies to 0.012 eV (1%). A finer k-mesh moved such values by under 0.01 eV on average (under 1%), and by 0.17 eV at most.", "Energies are electronic ones, extrapolated to no smearing, with no zero-point, thermal or entropy terms and no spin–orbit coupling. They hold for this slab and coverage, and the slab's size wasn't varied for this case."], "reacting_bonds": {"site_and_mechanism": "through a ring of four atoms", "bonds_to_form": ["W112–H118", "Al117–Cl116"], "bonds_to_break": ["H118–Al117"], "bonds_free_to_break_or_stay": ["W112–Cl116"]}, "outcome": "One saddle was found on the path. The path's largest rise is from the path's end to the products apart.", "values": [{"quantity": "barrier", "definition": "The energy of the saddle less that of the path's start.", "eV": {"r²SCAN+rVV10": 0.19, "HSE06-D3(BJ)": 0.12, "rev-vdW-DF2": 0.19, "RPBE": 0.26, "ωB97M-V on a cluster": null}, "agreement": "The slab's 3 methods with dispersion span 0.07 eV, or 37% of r²SCAN+rVV10's value.", "zero_point_term_to_add_eV": {"r²SCAN+rVV10": 0.0}}, {"quantity": "saddle's energy from the gas", "definition": "The energy of the saddle less that of the reactants apart. It's negative where the saddle lies below the gas's level.", "eV": {"r²SCAN+rVV10": -1.49, "HSE06-D3(BJ)": -1.67, "rev-vdW-DF2": -1.34, "RPBE": -1.04, "ωB97M-V on a cluster": -1.57}, "agreement": "The slab's 3 methods with dispersion agree on the sign, and span 0.33 eV, or 22% of r²SCAN+rVV10's value. RPBE, without dispersion, has the same sign as r²SCAN+rVV10.", "zero_point_term_to_add_eV": {"r²SCAN+rVV10": 0.08}}, {"quantity": "reverse barrier", "definition": "The energy of the saddle less that of the path's end.", "eV": {"r²SCAN+rVV10": 0.32, "HSE06-D3(BJ)": 0.34, "rev-vdW-DF2": 0.27, "RPBE": 0.19, "ωB97M-V on a cluster": 0.41}, "agreement": "The slab's 3 methods with dispersion span 0.07 eV, or 22% of r²SCAN+rVV10's value.", "zero_point_term_to_add_eV": {"r²SCAN+rVV10": -0.01}}, {"quantity": "largest rise", "definition": "Each method's own largest rise from one state to a later one, between the reactants and the products, among the states that it calculated. In r²SCAN+rVV10 it's from the path's end to the products apart.", "eV": {"r²SCAN+rVV10": 1.15, "HSE06-D3(BJ)": 1.15, "rev-vdW-DF2": 0.98, "RPBE": 0.26, "ωB97M-V on a cluster": 1.14}, "agreement": "The slab's 3 methods with dispersion span 0.17 eV, or 15% of r²SCAN+rVV10's value.", "zero_point_term_to_add_eV": {"r²SCAN+rVV10": -0.06}}, {"quantity": "adsorption energy", "definition": "The energy of the path's start less that of the reactants apart. It's negative where the gas binds. The value includes a change of the surface's own, in which O104–W112 parted. Only places near the reacting sites were searched.", "eV": {"r²SCAN+rVV10": -1.69, "HSE06-D3(BJ)": -1.79, "rev-vdW-DF2": -1.54, "RPBE": -1.3, "ωB97M-V on a cluster": null}, "agreement": "The slab's 3 methods with dispersion agree on the sign, and span 0.25 eV, or 15% of r²SCAN+rVV10's value. RPBE, without dispersion, has the same sign as r²SCAN+rVV10.", "zero_point_term_to_add_eV": {"r²SCAN+rVV10": 0.08}}, {"quantity": "reaction energy", "definition": "The energy of the products apart less that of the reactants apart. It's negative where the step releases energy. The surface after was relaxed from this path's end, and may not be in its lowest form.", "eV": {"r²SCAN+rVV10": -0.66, "HSE06-D3(BJ)": -0.85, "rev-vdW-DF2": -0.63, "RPBE": -1.2, "ωB97M-V on a cluster": -0.84}, "agreement": "The slab's 3 methods with dispersion agree on the sign, and span 0.22 eV, or 33% of r²SCAN+rVV10's value. RPBE, without dispersion, has the same sign as r²SCAN+rVV10.", "zero_point_term_to_add_eV": {"r²SCAN+rVV10": 0.02}}, {"quantity": "reaction energy to the lowest product found", "definition": "The same equation's energy, to the lowest product of a separate search over sites and conformers, which a learned potential proposed and DFT relaxed. No path to that product was calculated. This case's series take this value. Its route or site, before it relaxed: through a ring of four atoms. In it W112 is bonded to H118, O98, Cl116, Cl114, Cl115 and O104; H118 is bonded to W112. It's the lower of the two in r²SCAN+rVV10, but in HSE06-D3(BJ) and RPBE the product of the plain reaction energy lies lower.", "eV": {"r²SCAN+rVV10": -0.72, "HSE06-D3(BJ)": -0.76, "rev-vdW-DF2": -0.63, "RPBE": -0.86}, "agreement": "The slab's 3 methods with dispersion agree on the sign, and span 0.13 eV, or 18% of r²SCAN+rVV10's value. RPBE, without dispersion, has the same sign as r²SCAN+rVV10."}, {"quantity": "reaction energy before anything leaves", "definition": "The energy of the path's end less that of the reactants apart.", "eV": {"r²SCAN+rVV10": -1.81, "HSE06-D3(BJ)": -2.0, "rev-vdW-DF2": -1.62, "RPBE": -1.23, "ωB97M-V on a cluster": -1.98}, "agreement": "The slab's 3 methods with dispersion agree on the sign, and span 0.38 eV, or 21% of r²SCAN+rVV10's value. RPBE, without dispersion, has the same sign as r²SCAN+rVV10.", "zero_point_term_to_add_eV": {"r²SCAN+rVV10": 0.09}}, {"quantity": "desorption energy of what leaves", "definition": "The energy of the products apart less that of the path's end. It includes the surface's relaxation afterwards, and no barrier to it was searched for.", "eV": {"r²SCAN+rVV10": 1.15, "HSE06-D3(BJ)": 1.15, "rev-vdW-DF2": 0.98, "RPBE": 0.03, "ωB97M-V on a cluster": 1.14}, "agreement": "The slab's 3 methods with dispersion agree on the sign, and span 0.17 eV, or 15% of r²SCAN+rVV10's value.", "zero_point_term_to_add_eV": {"r²SCAN+rVV10": -0.06}}], "rate_constants": {"about": "log₁₀ of rates in s⁻¹ over one saddle at one site, by harmonic transition-state theory. Each takes its method's energies, and r²SCAN+rVV10's quantum vibrations of the atoms that the zero-point terms cover, with those under 50 cm⁻¹ raised to that. The spread is that of the methods with dispersion. It isn't the whole error, since tunnelling, other paths, anharmonic motion and the other atoms' entropy are left out. None is given where a barrier is too low for the theory, or from a molecule that the method binds by under 3kT. They haven't been checked against measurements, and aren't rates of growth or etching.", "tables": [{"of": "From the path's start over the saddle. The molecule can desorb instead, so this doesn't rank gases by how readily they react. The products lie above this saddle, so the whole step can be far slower.", "rates": [{"celsius": 100, "log10_per_second": {"r²SCAN+rVV10": 9.6, "HSE06-D3(BJ)": 10.5, "rev-vdW-DF2": 9.6, "RPBE": 8.6}, "spread_in_decades": 0.9}, {"celsius": 200, "log10_per_second": {"r²SCAN+rVV10": 10.1, "HSE06-D3(BJ)": 10.9, "rev-vdW-DF2": 10.1, "RPBE": 9.4}, "spread_in_decades": 0.8}, {"celsius": 300, "log10_per_second": {"r²SCAN+rVV10": 10.5, "HSE06-D3(BJ)": 11.1, "rev-vdW-DF2": 10.5, "RPBE": 9.9}, "spread_in_decades": 0.6}, {"celsius": 400, "log10_per_second": {"r²SCAN+rVV10": 10.7, "HSE06-D3(BJ)": 11.3, "rev-vdW-DF2": 10.7, "RPBE": 10.2}, "spread_in_decades": 0.6}]}, {"of": "Backwards from the path's end over the saddle. The molecule can desorb instead, so this doesn't rank gases by how readily they react.", "rates": [{"celsius": 100, "log10_per_second": {"r²SCAN+rVV10": 8.2, "HSE06-D3(BJ)": 7.9, "rev-vdW-DF2": 8.8, "RPBE": null, "ωB97M-V on a cluster": 7.0}, "spread_in_decades": 1.8}, {"celsius": 200, "log10_per_second": {"r²SCAN+rVV10": 9.1, "HSE06-D3(BJ)": 8.9, "rev-vdW-DF2": 9.6, "RPBE": null, "ωB97M-V on a cluster": 8.2}, "spread_in_decades": 1.4}, {"celsius": 300, "log10_per_second": {"r²SCAN+rVV10": 9.7, "HSE06-D3(BJ)": 9.5, "rev-vdW-DF2": 10.1, "RPBE": null, "ωB97M-V on a cluster": 8.9}, "spread_in_decades": 1.2}, {"celsius": 400, "log10_per_second": {"r²SCAN+rVV10": 10.1, "HSE06-D3(BJ)": 10.0, "rev-vdW-DF2": 10.5, "RPBE": null, "ωB97M-V on a cluster": 9.5}, "spread_in_decades": 1.0}]}]}, "notes": ["HSE06-D3(BJ)'s values, and those on a cluster that build on them, are less sure, since the program warned of the path's start and the saddle (dispersion reference change).", "ωB97M-V on a cluster gave no energy for the path's start. The program warned that its cluster's electronic state or energy is doubtful."], "states": {"about": "All of these are r²SCAN+rVV10's, unless a key names another method. An atom's number is its place in the cell, and a bonded neighbour is any atom within about 1.3 times the sum of the covalent radii, which at a saddle can be a mere contact. Energies count from the surface before the step, with any arriving gas far away. An imaginary wavenumber is from DFT's curvature along a direction that the optimiser's model gave, so its size is a lower limit. Stiff vibrations are the harmonic ones above 1300 cm⁻¹, of the atoms around the reacting bonds alone. Atoms' moments are Hirshfeld's. A slab's gap and edges are those of the whole thin slab at its k-points, surface states and underside included, so they aren't the material's own. Where a molecule has no bound empty level, its LUMO is a state of its box. The dipole is the whole cell's, and is positive where its positive end is on top.", "in_order": [{"state": "the surface before the step", "is": "a minimum", "lengths_Å": {"W112–Cl116": 2.28}, "stiff_vibrations_per_cm": [3472], "bonded_neighbours_Å": {"W112": "O98 1.86, O104 2.32, Cl113 2.25, Cl116 2.28, Cl114 2.33, Cl115 2.36", "Cl116": "W112 2.28"}, "bader_charges_e": {"W112": 2.48, "Cl116": -0.49}, "moments_muB": {"cell": 1.0, "W112": 0.74}, "gap_eV": {"r²SCAN+rVV10": 0.96, "HSE06-D3(BJ)": 2.03}, "band_edges_from_the_vacuum_eV": {"r²SCAN+rVV10": {"highest_filled": -5.93, "lowest_empty": -4.97}, "HSE06-D3(BJ)": {"highest_filled": -6.7, "lowest_empty": -4.67}}, "dipole_e_Å": -0.51}, {"state": "the arriving gas", "is": "a molecule of AlC₂H₇", "lengths_Å": {"H118–Al117": 1.59}, "bonded_neighbours_Å": {"Al117": "H118 1.59, C119 1.95, C123 1.95", "H118": "Al117 1.59"}, "bader_charges_e": {"Al117": 2.32, "H118": -0.77}, "homo_lumo_gap_eV": {"r²SCAN+rVV10": 5.52, "HSE06-D3(BJ)": 6.16}}, {"state": "the path's start", "is": "a minimum", "energy_eV": -1.69, "lengths_Å": {"W112–H118": 1.81, "Al117–Cl116": 3.63, "H118–Al117": 1.78, "W112–Cl116": 2.31}, "bonded_neighbours_Å": {"W112": "H118 1.81, O98 1.82, Cl115 2.27, Cl113 2.31, Cl116 2.31, Cl114 2.56", "Cl116": "W112 2.31", "Al117": "H118 1.78, C123 1.94, C119 1.94, Cl114 2.25", "H118": "Al117 1.78, W112 1.81"}, "bader_charges_e": {"W112": 2.37, "Cl116": -0.51, "Al117": 2.37, "H118": -0.58, "sum over the atoms from the gas": 0.31}, "moments_muB": {"cell": 1.0, "W112": 0.75}, "gap_eV": {"r²SCAN+rVV10": 1.21, "HSE06-D3(BJ)": 2.29}, "dipole_e_Å": -0.04, "other_bonds_since_the_reactants": "Cl114–Al117 formed, and O104–W112 parted"}, {"state": "the saddle", "is": "a saddle", "energy_eV": -1.49, "lengths_Å": {"W112–H118": 1.74, "Al117–Cl116": 2.91, "H118–Al117": 2.0, "W112–Cl116": 2.35}, "angles_deg": {"Al117–H118–W112": 117, "Cl116–W112–H118": 76, "H118–Al117–Cl116": 60, "W112–Cl116–Al117": 74}, "imaginary_wavenumber_per_cm": 77, "bonded_neighbours_Å": {"W112": "H118 1.74, O98 1.83, Cl115 2.28, Cl113 2.28, Cl116 2.35, Cl114 2.64", "Cl116": "W112 2.35", "Al117": "C119 1.94, C123 1.95, H118 2.00, Cl114 2.23", "H118": "W112 1.74, Al117 2.00"}, "bader_charges_e": {"W112": 2.31, "Cl116": -0.56, "Al117": 2.37, "H118": -0.44}, "moments_muB": {"cell": 1.0, "W112": 0.76}, "gap_eV": {"r²SCAN+rVV10": 1.33, "HSE06-D3(BJ)": 2.41}, "dipole_e_Å": -0.06, "other_bonds_since_the_reactants": "Cl114–Al117 formed, and O104–W112 parted"}, {"state": "the path's end", "is": "a minimum", "energy_eV": -1.81, "lengths_Å": {"W112–H118": 1.7, "Al117–Cl116": 2.38, "H118–Al117": 2.81, "W112–Cl116": 2.42}, "bonded_neighbours_Å": {"W112": "H118 1.70, O98 1.84, Cl115 2.27, Cl113 2.27, Cl116 2.42, Cl114 2.63", "Cl116": "Al117 2.38, W112 2.42", "Al117": "C119 1.94, C123 1.94, Cl114 2.28, Cl116 2.38", "H118": "W112 1.70"}, "bader_charges_e": {"W112": 2.29, "Cl116": -0.66, "Al117": 2.38, "H118": -0.3}, "moments_muB": {"cell": 1.0, "W112": 0.77}, "gap_eV": {"r²SCAN+rVV10": 1.34, "HSE06-D3(BJ)": 2.43}, "dipole_e_Å": -0.16, "other_bonds_since_the_reactants": "Cl114–Al117 formed, and O104–W112 parted"}, {"state": "the surface after the step", "is": "a minimum", "lengths_Å": {"W112–H118": 1.67}, "stiff_vibrations_per_cm": [2084, 3799], "bonded_neighbours_Å": {"W112": "H118 1.67, O98 1.80, Cl114 2.29, Cl113 2.29, Cl115 2.31", "H118": "W112 1.67"}, "bader_charges_e": {"W112": 2.25, "H118": -0.25}, "moments_muB": {"cell": 1.0, "W112": 0.76}, "gap_eV": {"r²SCAN+rVV10": 1.25, "HSE06-D3(BJ)": 2.34}, "band_edges_from_the_vacuum_eV": {"r²SCAN+rVV10": {"highest_filled": -5.76, "lowest_empty": -4.51}, "HSE06-D3(BJ)": {"highest_filled": -6.48, "lowest_empty": -4.14}}, "dipole_e_Å": -0.28, "other_bonds_since_the_reactants": "O104–W112 parted"}, {"state": "the leaving gas", "is": "a molecule of AlC₂H₆Cl", "lengths_Å": {"Al117–Cl116": 2.11}, "bonded_neighbours_Å": {"Cl116": "Al117 2.11", "Al117": "C119 1.94, C123 1.94, Cl116 2.11"}, "bader_charges_e": {"Cl116": -0.85, "Al117": 2.36}, "homo_lumo_gap_eV": {"r²SCAN+rVV10": 5.82, "HSE06-D3(BJ)": 6.49}}]}, "structures": {"about": "Positions in Å of the reacting groups and the atoms that hold them, with the vacuum along +z. The slab is periodic in its plane, so two bonded atoms may be printed a cell apart. The minima and saddles are r²SCAN+rVV10's.", "the path's start": "O98 1.23 11.18 13.80; W112 1.12 11.05 15.61; Cl113 -0.77 12.31 16.04; Cl114 -0.40 9.07 15.04; Cl115 2.41 12.72 16.47; Cl116 2.90 9.60 15.90; Al117 -0.37 8.82 17.28; H118 0.63 10.29 17.18; C119 0.80 7.38 17.83; H120 0.21 6.53 18.20; H121 1.47 7.68 18.64; H122 1.43 7.02 17.01; C123 -2.05 9.37 18.06; H124 -1.94 9.61 19.13; H125 -2.48 10.23 17.56; H126 -2.77 8.55 18.00", "the saddle": "O98 1.25 11.19 13.81; W112 1.15 11.11 15.64; Cl113 -0.75 12.25 16.19; Cl114 -0.35 9.05 14.97; Cl115 2.44 12.83 16.41; Cl116 2.97 9.68 16.03; Al117 0.60 8.19 16.80; H118 0.65 10.17 17.01; C119 1.71 6.65 16.41; H120 1.13 5.73 16.51; H121 2.55 6.58 17.10; H122 2.12 6.68 15.40; C123 -0.47 8.35 18.42; H124 0.15 8.64 19.28; H125 -1.26 9.09 18.33; H126 -0.92 7.39 18.66", "the path's end": "O98 1.33 11.16 13.89; W112 1.12 11.23 15.72; Cl113 -0.85 12.35 15.91; Cl114 -0.02 8.93 15.15; Cl115 2.31 12.97 16.58; Cl116 2.94 9.78 16.37; Al117 1.51 7.88 16.49; H118 0.50 10.44 17.08; C119 2.49 6.45 15.62; H120 1.83 5.62 15.36; H121 3.24 6.06 16.32; H122 3.02 6.75 14.72; C123 0.83 7.77 18.30; H124 1.65 7.61 19.01; H125 0.27 8.65 18.63; H126 0.17 6.90 18.39"}, "run_times": ["search for the lowest product with the learned potential PET-MAD and D3(BJ), 2 runs (118 to 126 atoms): 399 to 416 s each on 16 vCPUs (AMD EPYC).", "first guesses at the step's saddles with the learned potential PET-MAD and D3(BJ), 2 runs (118 to 126 atoms): 309 to 503 s each on 16 vCPUs (AMD EPYC, Intel Xeon).", "relaxations with a learned potential, and not DFT, 3 runs (116 to 126 atoms): 25 to 66 s each on one shared H100.", "checks of the proposed structures with the learned potential PET-MAD and D3(BJ), 3 runs (118 to 126 atoms): 37 to 608 s each on 8 vCPUs (AMD EPYC, Intel Xeon).", "r²SCAN+rVV10 relaxation in our DFT code, with the learned potential PET-MAD choosing the steps, 15 runs (112 to 126 atoms): 32 to 774 s each on 16 vCPUs (AMD EPYC, Intel Xeon).", "r²SCAN+rVV10 single point in our DFT code, with a search for lower electronic states, 18 runs (112 to 126 atoms): 43 to 526 s each on 16 vCPUs (AMD EPYC, Intel Xeon).", "r²SCAN+rVV10 relaxation of a molecule in our DFT code, with the learned potential PET-MAD choosing the steps, 3 runs (6 to 10 atoms): 29 to 123 s each on 8 vCPUs (AMD EPYC, Intel Xeon).", "r²SCAN+rVV10 single point of a molecule in our DFT code, with a search for lower electronic states, 3 runs (6 to 10 atoms): 37 to 84 s each on 8 vCPUs (AMD EPYC, Intel Xeon).", "search for the step's paths with the learned potential PET-MAD and D3(BJ) (126 atoms): 8,473 s on 16 vCPUs (AMD EPYC).", "searches for saddles and their ends with a learned potential, and not DFT, 3 runs (126 atoms): 31 to 297 s each on one shared H100.", "turning groups about their bonds, with no energies: 2 s on 4 vCPUs (AMD EPYC).", "r²SCAN+rVV10 search for saddles and their ends in our DFT code, with the learned potential PET-MAD choosing the steps (126 atoms): 5,846 s on 16 vCPUs (Intel Xeon).", "rev-vdW-DF2 single point in our DFT code, with a search for lower electronic states, 2 runs (116 atoms): 67 to 324 s each on 16 vCPUs (AMD EPYC, Intel Xeon).", "RPBE single point in our DFT code, with a search for lower electronic states, 2 runs (116 atoms): 76 to 82 s each on 16 vCPUs (AMD EPYC, Intel Xeon).", "HSE06-D3(BJ) single point in our DFT code, with a search for lower electronic states, 2 runs (116 atoms): 30 s each on one H100.", "rev-vdW-DF2 single point of a molecule in our DFT code, with a search for lower electronic states, 2 runs (10 atoms): 21 to 32 s each on 8 vCPUs (AMD EPYC).", "RPBE single point of a molecule in our DFT code, with a search for lower electronic states, 2 runs (10 atoms): 12 to 16 s each on 8 vCPUs (AMD EPYC).", "HSE06-D3(BJ) single point of a molecule in our DFT code, with a search for lower electronic states, 2 runs (10 atoms): 44 to 87 s each on 8 vCPUs (AMD EPYC, Intel Xeon).", "rev-vdW-DF2 single points on 4 structures in our DFT code, with a search for lower electronic states (126 atoms): 536 s on 16 vCPUs (Intel Xeon).", "RPBE single points on 4 structures in our DFT code, with a search for lower electronic states (126 atoms): 341 s on 16 vCPUs (Intel Xeon).", "HSE06-D3(BJ) single points on 4 structures in our DFT code, with a search for lower electronic states (126 atoms): 62 s on one H100.", "r²SCAN+rVV10 force constants by finite differences in our DFT code, 5 runs (116 to 126 atoms): 799 to 2,141 s each on 16 vCPUs (AMD EPYC, Intel Xeon).", "r²SCAN+rVV10 force constants by finite differences in our DFT code, 2 runs (10 atoms): 332 to 617 s each on 8 vCPUs (AMD EPYC, Intel Xeon).", "single points of a molecule or a capped cluster in HSE06-D3(BJ), ωB97M-V, r²SCAN+rVV10, in a triple-zeta basis, in our DFT code, 7 runs (10 to 23 atoms): 10 to 304 s each on 8 vCPUs (AMD EPYC, Intel Xeon)."]}